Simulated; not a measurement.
{"formula": "Y2Zn15Ga2", "space_group": "R-3m", "property": "Bader charges", "method": {"name": "r²SCAN, with Bader's analysis of the density", "program": "our DFT code", "known_error": "In our tests on over 100 crystals, our DFT code's and VASP's mean charges of an element differed by 0.01 e in the median, and by about 0.3 e at most, in perchlorates, where our DFT code's match a calculation with all the electrons."}, "notes": ["Sites are numbered by element in the order of the structure's list, and are given only where an element's atoms differ by 0.05 e or more.", "A Bader charge is not an oxidation state: in a salt it's usually smaller, and in an alloy it also counts how the atoms share the space.", "Our own script averages the atoms' charges, and gives any maximum of the density on a bond between two like atoms of a non-metal or metalloid to those atoms.", "Electrons between the atoms, as in an electride, count as an atom's unless the density has a maximum there."], "values": {"mean_charges_e": {"Y": 1.62, "Zn": -0.18, "Ga": -0.25}, "charges_of_unlike_sites_e": {"Zn1": -0.12, "Zn2": -0.18, "Zn3": -0.21}, "mean_basin_volumes_Å3": {"Y": 16.3, "Zn": 15.3, "Ga": 17.6}}, "structure": {"cell": {"a": 8.954, "c": 12.857}, "sites": [["Y", "6c", 0, 0, 0.3343], ["Zn", "9d", 0.5, 0, 0.5], ["Zn", "18f", 0.3066, 0, 0], ["Zn", "18h", 0.1611, 0.8389, 0.4895], ["Ga", "6c", 0, 0, 0.0986]], "relaxed_in": "r²SCAN", "starting_structure": "a calculated one from the Alexandria database"}, "ground_state": {"method": "r²SCAN", "program": "our DFT code", "energy_above_hull_meV_per_atom": 11, "magnetic_order": "none"}, "run_times": {"this_property": ["Our DFT code, r²SCAN single point with Bader charges (19 atoms, 400 k-points): 25 s on 16 vCPUs (AMD EPYC)."]}}